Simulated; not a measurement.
{"material": "amorphous In₇₄Mg₂₆ oxide", "family": "amorphous oxide semiconductors", "design": {"base": "In", "second": "Mg", "second_percent": 26, "third": null, "third_percent": 0, "fourth": null, "fourth_percent": 0}, "nominal_atomic_percent": {"In": 31.22, "Mg": 10.97, "O": 57.81}, "method": "One cell of this glass, which learned potentials quenched from the melt and DFT then relaxed. One cell's values scatter about the glass's. Springs kept the hot anions from pairing. So fast a quench leaves more disorder than a real glass has, and the composition may really crystallise or unmix. VASP then calculated the cells in r²SCAN+rVV10 at one k-point, without spin. A cell counts as relaxed if no force is over 0.15 eV/Å. A learned potential proposes how the ions follow a strain or a field, and directions in which it slides are pinned. That can leave one cell's modulus a fifth too high. The moduli are Voigt's averages, an upper bound. Neighbours are counted within 1.32 times the cation's usual distance to its three nearest anions, and their means are over the cations. The mean bond length averages each kind of bond's median. The formation energy is from the elements' crystals and molecules, whose runs had their own cutoff and k-meshes, with no correction. The electrons' responses are plain r²SCAN's. ε∞ is from our DFT code, by perturbation theory on a 3×3×3 mesh, with the cells as VASP had relaxed them. The ions' part of κ is VASP's, with Born charges from a finite field at one k-point. The spectrum is VASP's, of independent electrons on a 3×3×3 mesh, with the empty bands raised by HSE06's shift. Tauc's line is fitted where α is 30,000 to 200,000 per cm, and no gap is given where it ends well below the cells' lowest transitions. The index is at 633 nm, from our DFT code's ε∞, with that spectrum's dispersion.", "check_against_measurements": {"summary": "Against measurements on dense films and bulk glasses of oxides and oxynitrides, this method's mean error, and its root-mean-square error in a change, were: density 1% low and 5% (45 cases); Young's modulus 18% low and 21% (29 cases); index 1% high and 3% (34 cases); dielectric constant κ 3% low and 37% (76 cases); Tauc gap 13% low and 23% (31 cases, and 1 with no value). Over amorphous materials of all sorts, they were 1% high and 2% for 50 bond lengths, and 1% high and 13% for 53 coordination numbers. No formation energy or thermal conductivity was compared. Those cases had ε∞ from VASP's finite field at one k-point, so the index and κ with our DFT code's ε∞ haven't been compared with measurements.", "properties": {"density": {"bar": "met", "least_change_taken_as_resolved": "12%"}, "Young's modulus": {"bar": "missed, with an error in a change of 21% (23% among films), against a bar of 11% and 64% for predicting no change", "least_change_taken_as_resolved": "26%"}, "refractive index": {"bar": "missed, with an error in a change of 4.1% among films, against a bar of 3.5% and 19% for predicting no change", "least_change_taken_as_resolved": "7%"}, "dielectric constant κ": {"bar": "missed, with an error in a change of 37% (45% among films), against a bar of 15% and 90% for predicting no change", "least_change_taken_as_resolved": "57%"}, "mean bond length": {"bar": "missed, with an error in a change of 2.7% among films, against a bar of 2% and 22% for predicting no change", "least_change_taken_as_resolved": "4%"}, "mean coordination number": {"bar": "missed, with an error in a change of 13% (15% among films), against a bar of 10% and 69% for predicting no change", "least_change_taken_as_resolved": "17%"}}}, "atoms_in_the_cell": {"In": 32, "Mg": 11, "O": 59}, "density_g_per_cm3": 6.177, "youngs_modulus_gpa": 122.592, "mean_coordination": 5.372, "mean_bond_length_angstrom": 2.133, "formation_energy_ev_per_atom": -2.008, "static_dielectric_constant": 13.723, "refractive_index": 2.109, "bulk_modulus_gpa": 122.494, "shear_modulus_gpa": 45.977, "electronic_dielectric_constant": 4.203, "hse06_gap_between_levels_at_gamma_ev": 2.415, "failures": [], "structure_from_the_learned_potential": {"cubic_cell_side_angstrom": 10.966, "positions_angstrom": {"In": [[7.564, 10.256, 9.394], [9.006, 5.38, 4.809], [5.392, 2.794, 9.631], [5.005, 9.294, 7.721], [10.429, 10.906, 0.565], [7.912, 4.959, 9.826], [8.438, 8.641, 2.01], [3.295, 6.779, 10.069], [6.639, 4.99, 1.934], [6.628, 7.52, 10.67], [10.358, 10.662, 8.377], [10.337, 7.621, 10.342], [2.389, 8.825, 4.17], [6.525, 7.755, 4.816], [5.823, 5.625, 7.319], [2.621, 2.043, 4.364], [8.114, 10.855, 6.147], [4.145, 5.29, 4.097], [2.934, 3.916, 6.935], [5.395, 10.877, 3.693], [10.802, 4.97, 7.735], [0.714, 6.38, 1.916], [10.866, 3.269, 10.584], [2.343, 1.799, 9.23], [2.955, 4.091, 1.401], [6.276, 2.97, 4.518], [4.969, 10.27, 0.286], [2.84, 7.221, 6.917], [4.427, 7.63, 1.952], [2.416, 0.769, 1.261], [10.321, 8.308, 5.094], [1.999, 10.84, 6.432]], "Mg": [[8.71, 1.523, 2.805], [8.155, 2.072, 10.822], [2.174, 9.574, 9.851], [10.591, 2.234, 5.825], [10.948, 3.28, 2.643], [8.571, 7.212, 7.563], [5.234, 1.201, 6.726], [1.269, 5.746, 4.772], [10.925, 0.019, 3.56], [5.597, 2.144, 1.488], [8.293, 2.781, 7.492]], "O": [[7.098, 1.904, 6.095], [10.776, 5.032, 3.634], [9.107, 3.311, 9.444], [6.511, 10.866, 7.683], [3.84, 5.587, 8.217], [6.33, 0.994, 10.6], [1.541, 5.525, 6.764], [5.707, 6.491, 3.28], [5.126, 7.613, 6.524], [10.142, 7.597, 1.398], [3.443, 8.68, 0.423], [6.287, 8.832, 1.479], [2.532, 4.111, 4.736], [7.843, 6.052, 0.654], [5.763, 9.151, 9.651], [9.127, 0.53, 9.975], [1.465, 8.784, 6.143], [4.614, 1.585, 4.794], [4.899, 3.807, 2.575], [3.012, 6.842, 4.892], [1.124, 3.577, 8.823], [4.962, 6.262, 0.298], [9.573, 2.394, 1.227], [4.041, 2.366, 8.003], [7.448, 6.28, 6.075], [10.318, 1.891, 3.918], [8.415, 8.739, 10.665], [0.774, 7.626, 3.696], [6.777, 1.491, 2.973], [2.874, 5.991, 2.285], [9.189, 10.601, 2.252], [9.531, 1.182, 7.162], [3.707, 2.875, 10.881], [1.878, 10.952, 4.342], [9.595, 3.887, 6.405], [1.43, 0.072, 8.361], [9.659, 6.163, 9.004], [1.322, 6.736, 10.68], [8.512, 7.628, 3.897], [4.016, 10.619, 6.566], [7.014, 6.619, 8.793], [3.274, 0.186, 10.321], [0.803, 4.38, 1.106], [4.301, 9.061, 3.516], [3.156, 8.362, 8.617], [0.189, 9.496, 10.016], [6.76, 9.842, 4.873], [4.421, 0.576, 1.904], [10.074, 6.657, 6.258], [5.054, 4.345, 5.782], [2.004, 2.466, 2.446], [6.721, 3.479, 0.322], [1.619, 2.078, 6.255], [6.697, 3.843, 8.366], [8.834, 9.271, 7.734], [0.91, 1.461, 10.795], [0.969, 10.463, 1.911], [9.938, 10.279, 5.133], [7.701, 4.217, 3.603]]}}, "structure_relaxed_by_dft": {"cubic_cell_side_angstrom": 10.951, "positions_angstrom": {"In": [[7.551, 10.257, 9.384], [8.982, 5.373, 4.8], [5.382, 2.79, 9.617], [5.007, 9.284, 7.711], [10.419, 10.83, 0.556], [7.898, 4.943, 9.815], [8.424, 8.629, 2.027], [3.294, 6.766, 10.054], [6.62, 4.985, 1.924], [6.627, 7.515, 10.663], [10.351, 10.656, 8.36], [10.313, 7.608, 10.327], [2.37, 8.822, 4.145], [6.506, 7.737, 4.818], [5.815, 5.61, 7.318], [2.619, 2.047, 4.35], [8.101, 10.843, 6.131], [4.13, 5.281, 4.09], [2.939, 3.91, 6.925], [5.381, 10.863, 3.691], [10.794, 4.959, 7.728], [0.705, 6.377, 1.909], [10.845, 3.249, 10.571], [2.347, 1.798, 9.229], [2.943, 4.082, 1.397], [6.26, 2.969, 4.51], [4.968, 10.259, 0.285], [2.841, 7.217, 6.903], [4.414, 7.619, 1.953], [2.409, 0.754, 1.264], [10.302, 8.298, 5.102], [2.003, 10.831, 6.422]], "Mg": [[8.702, 1.518, 2.803], [8.149, 2.071, 10.811], [2.177, 9.557, 9.827], [10.584, 2.229, 5.818], [10.92, 3.288, 2.635], [8.559, 7.203, 7.554], [5.227, 1.202, 6.716], [1.257, 5.745, 4.766], [10.918, 0.021, 3.554], [5.593, 2.14, 1.493], [8.285, 2.779, 7.474]], "O": [[7.091, 1.903, 6.081], [10.752, 5.036, 3.621], [9.092, 3.296, 9.42], [6.503, 10.862, 7.674], [3.844, 5.564, 8.233], [6.328, 0.995, 10.587], [1.547, 5.523, 6.76], [5.698, 6.48, 3.274], [5.124, 7.596, 6.519], [10.135, 7.619, 1.402], [3.443, 8.666, 0.422], [6.276, 8.826, 1.488], [2.509, 4.111, 4.714], [7.85, 6.046, 0.659], [5.759, 9.135, 9.64], [9.126, 0.54, 9.962], [1.454, 8.777, 6.14], [4.608, 1.59, 4.789], [4.888, 3.793, 2.576], [3.01, 6.843, 4.879], [1.129, 3.563, 8.812], [4.969, 6.243, 0.304], [9.542, 2.429, 1.237], [4.043, 2.352, 7.992], [7.437, 6.256, 6.075], [10.317, 1.89, 3.911], [8.409, 8.746, 10.654], [0.763, 7.611, 3.692], [6.771, 1.484, 2.971], [2.869, 5.988, 2.274], [9.18, 10.591, 2.249], [9.518, 1.183, 7.149], [3.689, 2.883, 10.852], [1.883, 10.943, 4.327], [9.588, 3.879, 6.39], [1.436, 0.076, 8.352], [9.639, 6.143, 8.999], [1.319, 6.744, 10.664], [8.493, 7.61, 3.902], [4.016, 10.602, 6.548], [7.004, 6.614, 8.787], [3.279, 0.182, 10.304], [0.796, 4.38, 1.098], [4.293, 9.051, 3.515], [3.166, 8.352, 8.604], [0.194, 9.47, 9.983], [6.753, 9.824, 4.862], [4.415, 0.58, 1.903], [10.062, 6.639, 6.258], [5.026, 4.336, 5.787], [1.997, 2.46, 2.432], [6.706, 3.478, 0.318], [1.624, 2.079, 6.25], [6.689, 3.83, 8.351], [8.821, 9.258, 7.713], [0.897, 1.438, 10.787], [0.98, 10.409, 1.916], [9.931, 10.273, 5.123], [7.68, 4.215, 3.594]]}}, "run_times": ["melt and quench on the learned potential PET-MAD-S 1.6, 2 runs (97 atoms): 2,292 to 3,904 s each on 16 vCPUs (AMD EPYC, Intel Xeon).", "r²SCAN response to a field in our DFT code, 4 runs (97 to 102 atoms): 27 to 29 s each on one H100."]}